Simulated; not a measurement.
{"formula": "La2CuZn4Si3", "space_group": "P-4m2", "property": "plasma frequency and Fermi velocity", "method": {"name": "r²SCAN", "program": "The DFT code and BoltzTraP2 26.3.1", "known_error": "In our tests on 28 metals, its plasma frequencies missed the measured ones by 13% in the median and were mostly too high, most of all in the magnets Fe and FeSn, at 1.7 and 2.6 times the measured."}, "notes": ["BoltzTraP2 interpolated the bands from 276 irreducible k-points. The sums over the Fermi surface are at 300 K, without spin–orbit coupling. The plasma frequency is Drude's, unscreened. All electrons are taken to have one mean free path λ, which isn't calculated. Correlations that make electrons heavier are left out."], "values": {"plasma_frequency_eV": 2.79, "rms_fermi_velocity_1e5_m_per_s": 5.3, "resistivity_times_mean_free_path_1e-16_ohm_m2": 38.3, "lowest_plasma_frequency_eV": 1.43, "highest_plasma_frequency_eV": 3.26, "resistivity_times_mean_free_path_along_best_axis_1e-16_ohm_m2": 29.2, "resistivity_times_mean_free_path_along_worst_axis_1e-16_ohm_m2": 103}, "structure": {"cell": {"a": 4.208, "c": 10.337}, "sites": [["La", "2g", 0, 0.5, 0.2484], ["Cu", "1a", 0, 0, 0], ["Zn", "1c", 0.5, 0.5, 0.5], ["Zn", "1d", 0, 0, 0.5], ["Zn", "2g", 0, 0.5, 0.8746], ["Si", "1b", 0.5, 0.5, 0], ["Si", "2g", 0, 0.5, 0.6372]], "relaxed_in": "r²SCAN", "starting_structure": "a calculated one from the Alexandria database"}, "ground_state": {"method": "r²SCAN", "program": "dft", "energy_above_hull_meV_per_atom": 57, "magnetic_order": "none"}, "notes_on_the_results": {"notes": ["The plasma frequency is 3.26 eV in the ab plane and 1.43 along c, with a root mean square of 2.79. On their own k-mesh, these sums have 0.19 states per eV and atom at the Fermi level.", "The resistivity times λ is 29.2 × 10⁻¹⁶ Ω m² in the ab plane and 103 along c, with a harmonic mean of 38.3."]}, "run_times": {"this_property": ["r²SCAN single point with band energies (10 atoms, 256 k-points, bands at 50 k-points): 16 s on 4 vCPUs (AMD EPYC).", "r²SCAN single point with band energies, 4 runs (10 atoms, 256 k-points): from 10 s (bands at 126 k-points) to 23 s (bands at 320 k-points) on 16 vCPUs, summing to 68 s.", "BoltzTraP2, band interpolation and Boltzmann transport, 3 runs (10 atoms, 4 bands): from 3 s (50 irreducible k-points) to 4 s (276 irreducible k-points) on 4 vCPUs (Intel Xeon), summing to 11 s.", "Together these used 20 vCPU-minutes."]}}